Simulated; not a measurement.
{"material": "amorphous Ge₂₉Te₇₁", "nominal_atomic_percent": {"Ge": 29.0, "Te": 71.0}, "how_its_cells_were_made": "A learned potential (a NEP) cooled 6 melts of about 100 atoms (starting temperature 1200 K) at 0.7 K/ps, under 0.3 GPa, and another, PET-MAD, annealed them. VASP, in r²SCAN+rVV10 without spin, then relaxed each glass's atoms and volume at 0 K. The melts were cooled under a load, which was chosen to bring six trial glasses near their measured densities. So fast a quench leaves more disorder than a real glass has, and the composition may really crystallise or unmix.", "cell": "Number 2 of 6. One cell's values scatter about the glass's.", "atoms_in_the_cell": {"Ge": 29, "Te": 71}, "structure": {"method": "A learned potential's quench, last relaxed in r²SCAN+rVV10 by our DFT code.", "cubic_cell_side_angstrom": 15.06, "positions_angstrom": {"Ge": [[2.1, 1.63, 3.83], [6.09, 14.6, 12.14], [6.36, 3.14, 12.21], [13.39, 10.85, 5.65], [1.04, 14.21, 12.33], [1.25, 12.81, 9.05], [13.96, 8.29, 9.75], [7.41, 13.48, 1.81], [0.4, 0.41, 0.48], [7.82, 1.65, 2.56], [1.6, 13.63, 5.17], [4.23, 7.33, 4.06], [10.17, 10.64, 1.01], [12.61, 9.57, 3.28], [6.51, 5.32, 14.92], [14.86, 12.03, 0.21], [9.95, 11.25, 7.21], [13.01, 7.21, 13.25], [13.06, 14.15, 8.18], [5.32, 0.86, 9.21], [10.7, 2.91, 6.55], [13.46, 5.81, 2.77], [1.94, 6.89, 7.29], [0.25, 10.43, 11.82], [0.12, 7.48, 14.56], [8.11, 12.18, 12.72], [8.89, 0.77, 9.87], [7.03, 2.05, 6.61], [2.98, 7.18, 11.79]], "Te": [[11.58, 2.94, 4.08], [8.33, 5.17, 1.79], [5.88, 9.43, 9.95], [9.33, 0.68, 6.93], [2.9, 9.62, 3.63], [13.15, 4.24, 0.69], [10.14, 10.7, 3.56], [6.84, 3.04, 9.17], [6.66, 7.76, 3.27], [5.1, 8.65, 12.67], [4.31, 10.74, 1.55], [7.85, 5.33, 12.72], [11.26, 14.21, 10.34], [7.42, 3.56, 4.41], [4.91, 3.29, 14.57], [0.24, 7.55, 2.13], [14.43, 1.43, 13.31], [7.57, 8.05, 6.02], [11.99, 0.43, 14.31], [7.71, 12.32, 6.29], [3.91, 0.9, 11.48], [8.14, 1.06, 12.82], [4.49, 6.88, 6.69], [2.32, 3.56, 9.84], [5.22, 7.51, 0.51], [6.38, 11.56, 3.24], [4.29, 5.36, 10.39], [1.68, 8.33, 9.51], [13.26, 14.27, 1.48], [13.92, 12.58, 12.74], [5.99, 10.15, 6.66], [3.49, 14.47, 3.56], [1.46, 9.72, 14.16], [5.97, 0.48, 1.02], [2.9, 12.44, 7.1], [10.76, 8.72, 9.82], [0.34, 8.16, 5.68], [12.68, 10.07, 0.56], [11.01, 8.78, 6.72], [12.79, 2.5, 8.11], [9.03, 14.61, 3.51], [9.79, 11.43, 9.83], [8.09, 9.44, 12.86], [0.38, 0.12, 9.62], [9.39, 12.96, 15.04], [0.36, 0.82, 5.64], [11.76, 9.4, 12.59], [8.28, 8.96, 0.48], [14.08, 4.04, 4.67], [7.85, 7.68, 9.47], [14.06, 11.56, 8.44], [3.41, 3.58, 4.94], [2.51, 11.92, 11.14], [5.6, 12.56, 13.64], [13.83, 5.93, 11.12], [6.72, 13.71, 9.74], [1.25, 2.6, 1.56], [4.87, 0.52, 6.66], [11.6, 1.99, 10.54], [0.74, 4.6, 7.73], [13.25, 6.87, 7.43], [1.71, 5.67, 13.55], [11.4, 7.2, 3.52], [9.35, 5.04, 7.2], [15.05, 12.09, 3.84], [11.25, 5.8, 14.53], [3.63, 5.17, 2.66], [11.59, 12.91, 5.98], [9.49, 2.81, 0.93], [2.19, 13.7, 14.99], [11.27, 5.67, 9.3]]}}, "density": {"method": "The volume that VASP's r²SCAN+rVV10 gave after the learned potential's quench.", "known_error": "It was about 4% under the measured density in 32 chalcogenide glasses and films.", "g_per_cm3": 5.43}, "thermal_conductivity": {"method": "Calculated by the harmonic theory of Allen and Feldman, in r²SCAN+rVV10 without spin, by our plane-wave PAW DFT code. That relaxed the cell's atoms again at its volume, to 0.003 eV/Å, and found its force constants by perturbation theory, at 300 eV and Γ. They were interpolated to 4×4×4 wavevectors. The long-ranged forces of the Born charges are left out in this cell, where the filled and empty levels at that k-point, which may be a defect's, lie within 0.5 eV, and the levels there are smeared by 0.05 eV. A mode's diffusivity sums its couplings to the others by the heat flux, and we gave that sum's delta function a Gaussian's standard deviation of 0.29 meV, which is four spacings of the lower half of the modes. The modes have Bose–Einstein statistics, and the structure is frozen at every temperature. Anharmonicity, the long free paths of sound waves, any electrons' heat and a film's interfaces are left out.", "known_error": "It usually reads low, and it failed its check on changes. For about 35 chalcogenide glasses and films at room temperature, it gave a median of about 0.75 of the measured value, and 0.6 to 1.15 for eight in ten. Most bulk selenides read about 0.7, as did Ge₂Sb₂Te₅, the best-measured film, while one laboratory's films and two Te-rich glasses mostly read high. It followed the changes among bulk Ge–Ga–Se glasses, but among like tellurides it did worse than assuming none. Other temperatures are unchecked, and many such glasses soften or crystallise below 600 K.", "at_300_k_w_per_m_k": 0.128, "along_x_y_and_z_at_300_k_w_per_m_k": [0.11, 0.121, 0.151], "by_temperature_w_per_m_k": {"100 K": 0.121, "150 K": 0.125, "200 K": 0.126, "250 K": 0.127, "300 K": 0.128, "400 K": 0.128, "500 K": 0.128, "600 K": 0.128}}, "run_times": ["r²SCAN+rVV10 relaxation, perturbation theory and Allen–Feldman sums in our DFT code (100 atoms): 2,877 s on 16 vCPUs (AMD EPYC)."]}